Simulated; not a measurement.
{"formula": "K2NiBr2Cl4", "space_group": "I4/mmm", "property": "Bader charges", "method": {"name": "r²SCAN+U+rVV10 (U = 2.4 eV on Ni), with Bader's analysis of the density", "program": "our DFT code", "known_error": "In our tests on over 100 crystals, our DFT code's and VASP's mean charges of an element differed by 0.01 e in the median, and by about 0.3 e at most, in perchlorates, where our DFT code's match a calculation with all the electrons."}, "notes": ["A Bader charge is not an oxidation state: in a salt it's usually smaller, and in an alloy it also counts how the atoms share the space.", "Our own script averages the atoms' charges, and gives any maximum of the density on a bond between two like atoms of a non-metal or metalloid to those atoms.", "The remaining notes are on the crystal's structure and ground state.", "In a compound of low-spin Fe, Co or Ni without moments, the gap in r²SCAN+U+rVV10 can be too wide as well as too narrow."], "values": {"mean_charges_e": {"K": 0.87, "Ni": 1.04, "Br": -0.38, "Cl": -0.51}, "mean_basin_volumes_Å3": {"K": 20.6, "Ni": 8.7, "Br": 31.9, "Cl": 27.9}}, "structure": {"cell": {"a": 6.882, "c": 9.51}, "sites": [["K", "4d", 0, 0.5, 0.25], ["Ni", "2a", 0, 0, 0], ["Br", "4e", 0, 0, 0.2514], ["Cl", "8h", 0.2287, 0.2287, 0]], "relaxed_in": "r²SCAN+U+rVV10 (U = 2.4 eV on Ni)", "starting_structure": "a calculated one from the Alexandria database"}, "ground_state": {"method": "r²SCAN+U+rVV10", "program": "our DFT code", "energy_above_hull_meV_per_atom": 148, "magnetic_order": "none"}, "run_times": {"this_property": ["Our DFT code, r²SCAN+U+rVV10 single point with Bader charges (9 atoms, 192 k-points): 42 s on 4 vCPUs (Intel Xeon)."]}}